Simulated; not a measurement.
{"material": "amorphous SiO₂/largely crystalline HfO₂ with an oxide layer of 75% In and 25% Ca", "family": "dipole layers between amorphous silica and largely crystalline hafnia", "design": {"dopant": "Ca", "codopant": "In", "share": 75}, "added_cations_1e14_per_cm2": {"Ca": 1.81, "In": 5.44}, "method": "Learned potentials made this structure. NEP89 quenched the two films, and PET-MAD relaxed them, and then, with every mass set to 25 u, melted the middle of the stack at 5000 K, held it at 3200 K for 4.5 ps, cooled it to 1400 K in 9 ps and then to 100 K, and relaxed it. r²SCAN at 500 eV (PAW, Γ point, dipole correction) then relaxed it for up to 12 steps, towards 0.12 eV/Å. Atoms tagged 0 stayed where the potentials put them, and those tagged 2 moved as one body. The undoped stacks' and crystalline oxides' values were calculated beforehand in the DFT code, with the same PAW files. A threshold shift is the vacuum step of a blank, which is the same stack with a layer of HfO₂, less this stack's.", "check_against_measurements": "This method missed its check: for six elements, differences between mean shifts were 0.32 V off, where 0.25 was allowed and predicting no change gives 0.44. That supports a large change's direction, and not its size. The other quantities are unchecked. No measured shift was compared for Ca. No measured shift was compared for In.", "limits": "There is no silicon channel, gate metal or fixed charge, and the layer was put at the interface by hand. The potentials have no explicit long-range electrostatics. PET-MAD's energies favour large dipoles more than r²SCAN's do, so it probably exaggerates differences between layers. The slab's free faces can set its gap. The melt's height is fixed by an assumed volume for each oxide, which the added thickness mostly repeats.", "note": "This is one small glass. Its step scatters from glass to glass by 0.6 to 1.2 V, depending on the layer, so only the mean of many is a prediction. A state's shares are as the DFT code divides it among the atoms, and another division would give other shares.", "zero_of_the_shifts": "The blank only adds HfO₂ to HfO₂, which should shift nothing, yet its vacuum step lies 0.26 ± 0.05 V from that of the stack with no layer, for an unknown cause. So the zero of these shifts is unsure by about that much, and those from the blank were mostly more negative than the measured ones.", "threshold_shift_of_all_cells_V": {"mean": -0.485, "standard_error": 0.079, "cells": 127, "mean_from_the_stack_with_no_layer": -0.219}, "r2SCAN": {"vacuum_step_hafnia_less_silica_eV": -2.115, "slab_gap_eV": 3.122, "highest_filled_state_shares": {"Si": 0.05, "O": 0.94, "Hf": 0.0, "In": 0.0, "Ca": 0.02}, "lowest_empty_state_shares": {"Si": 0.02, "O": 0.58, "Hf": 0.06, "In": 0.33, "Ca": 0.01}, "threshold_shift_V": 0.642, "largest_force_left_eV_per_angstrom": 0.967, "dopants": {"Ca": {"effective_coordination_number": 4.87, "oxygen_bond_angstrom": 2.354, "share_of_its_oxygens_on_Si": 0.64, "share_of_its_oxygens_on_Hf": 0.27}, "In": {"effective_coordination_number": 4.89, "oxygen_bond_angstrom": 2.144, "share_of_its_oxygens_on_Si": 0.3, "share_of_its_oxygens_on_Hf": 0.7}}, "Si_O_Si_bridges": 42, "oxygens_on_one_Si": 12, "O_O_bonds": 0}, "structure_from_the_learned_potentials": {"cell_angstrom": [10.5, 10.5, 29.0], "elements": "Si Si O O O O O Si O O Si O O O Si O O O Si O O Si Si O O O O Si O O O O Si O Si O Si O Si O O O O O Si O Si Si Si O O Si Si O O O O O O Si O O O O O Si O Si Si O Si O O O O Hf O Hf Hf Hf O O O O O O Hf Hf Hf O O O Hf Hf Hf O O O O O Hf O O O O Hf Hf O O Hf O Hf O O O Hf Hf O O O Hf Hf O O Hf O Hf Hf O Hf O Hf O O O O O O O O O O O O O In In In O Ca O In O O O O O In In O Ca O O", "tags": "0001110101000000110010010001101100011110110111111000000001011011000101102221221221121121121221121121222211112222121212121211112221221111111122221111111111111111111", "positions_angstrom": [[7.484, 8.54, 6.211], [7.099, 0.85, 6.199], [1.597, 6.34, 5.868], [4.933, 7.596, 14.112], [5.28, 4.569, 12.289], [8.835, 10.395, 11.737], [4.735, 9.194, 8.877], [1.594, 7.936, 11.092], [6.748, 2.186, 5.333], [0.642, 0.55, 10.826], [2.865, 2.581, 6.336], [6.34, 3.605, 7.443], [8.898, 7.745, 6.257], [1.711, 3.65, 5.899], [1.023, 4.974, 6.51], [5.766, 0.5, 7.099], [6.09, 0.048, 15.277], [8.441, 4.601, 12.4], [5.43, 6.338, 5.974], [4.28, 2.982, 5.696], [6.207, 2.47, 11.139], [6.027, 9.98, 8.349], [9.657, 0.68, 8.029], [10.106, 2.848, 11.433], [5.428, 6.012, 7.589], [2.886, 7.628, 7.825], [1.308, 4.886, 8.112], [9.923, 4.238, 16.519], [1.635, 6.528, 10.285], [9.919, 5.189, 6.318], [6.577, 0.342, 9.593], [0.566, 5.051, 12.631], [6.574, 5.019, 8.226], [10.076, 2.051, 8.824], [5.82, 3.424, 5.902], [1.88, 2.681, 10.196], [8.85, 10.206, 13.368], [8.919, 5.506, 16.598], [0.944, 5.351, 14.175], [6.456, 7.503, 5.545], [4.132, 1.241, 10.126], [10.034, 5.072, 10.174], [7.07, 8.876, 7.759], [2.085, 8.167, 12.583], [5.551, 3.979, 10.83], [6.513, 4.819, 9.825], [9.83, 4.465, 11.696], [5.637, 0.957, 10.768], [9.936, 9.927, 10.664], [3.097, 2.569, 7.935], [2.08, 8.963, 5.739], [1.762, 10.338, 6.57], [2.645, 7.499, 6.221], [8.332, 1.097, 7.219], [2.472, 10.2, 8.013], [7.482, 9.965, 5.399], [10.321, 6.966, 8.269], [2.57, 8.896, 10.223], [4.007, 6.961, 5.531], [0.59, 5.86, 9.238], [5.671, 0.003, 12.035], [2.395, 1.121, 5.815], [9.412, 10.028, 9.141], [4.177, 3.818, 9.985], [0.201, 0.15, 6.899], [9.241, 6.435, 7.148], [7.943, 5.784, 7.839], [0.393, 2.088, 10.264], [3.154, 8.936, 8.747], [0.052, 8.481, 10.97], [3.33, 2.534, 9.516], [5.884, 4.93, 5.247], [5.566, 4.21, 21.737], [5.568, 7.71, 21.73], [8.094, 0.717, 21.931], [0.308, 7.852, 19.671], [8.091, 7.715, 21.928], [4.31, 0.71, 23.314], [5.451, 0.721, 19.543], [9.559, 4.213, 23.326], [2.84, 7.707, 21.921], [3.765, 0.932, 17.028], [0.236, 4.218, 15.107], [0.319, 0.723, 21.733], [0.647, 4.273, 17.696], [5.459, 2.849, 14.7], [4.311, 4.208, 23.32], [7.992, 2.564, 18.565], [5.766, 9.304, 13.696], [5.6, 2.462, 23.694], [8.811, 4.539, 19.136], [0.315, 4.21, 21.743], [9.56, 7.713, 23.315], [5.17, 4.192, 19.585], [0.131, 4.048, 19.697], [3.16, 2.456, 23.749], [9.522, 9.452, 19.93], [9.504, 2.346, 19.91], [0.351, 9.465, 23.677], [4.264, 9.617, 19.249], [1.728, 9.461, 22.21], [0.317, 7.709, 21.732], [2.844, 0.713, 21.924], [3.161, 9.458, 23.735], [1.265, 5.903, 19.995], [0.119, 0.648, 19.583], [4.37, 1.203, 15.166], [8.798, 9.19, 16.53], [8.41, 5.968, 23.748], [9.563, 0.714, 23.318], [5.57, 0.72, 21.735], [1.724, 2.46, 22.223], [0.672, 6.842, 14.723], [5.599, 9.461, 23.682], [1.362, 0.633, 18.021], [6.976, 5.963, 22.219], [2.669, 6.037, 18.38], [8.091, 4.214, 21.94], [3.497, 4.238, 18.048], [3.161, 5.963, 23.746], [5.237, 7.738, 19.49], [6.978, 9.465, 22.218], [1.485, 2.511, 20.008], [8.958, 0.647, 18.19], [8.137, 9.159, 18.507], [6.638, 7.723, 18.024], [4.308, 7.708, 23.309], [1.723, 5.958, 22.222], [8.412, 9.464, 23.746], [7.686, 5.899, 18.159], [0.35, 5.965, 23.694], [6.976, 2.464, 22.225], [1.511, 9.452, 20.098], [8.424, 1.123, 14.109], [6.717, 9.472, 20.024], [4.051, 5.989, 19.858], [6.592, 5.986, 20.021], [9.067, 7.327, 18.779], [6.482, 4.172, 18.063], [2.047, 9.037, 15.726], [8.412, 2.463, 23.753], [5.599, 5.962, 23.686], [0.352, 2.46, 23.697], [2.84, 4.209, 21.937], [2.613, 5.384, 14.298], [3.932, 3.909, 13.714], [7.953, 0.652, 16.096], [0.016, 8.574, 15.594], [1.306, 7.631, 17.962], [1.915, 0.201, 13.099], [6.594, 1.057, 17.906], [2.939, 7.652, 14.392], [3.901, 7.489, 17.852], [10.355, 9.854, 13.896], [8.984, 2.893, 16.719], [4.251, 2.319, 19.625], [6.703, 2.503, 20.142], [2.677, 2.298, 18.192], [2.749, 9.464, 17.691], [2.894, 2.129, 14.016], [7.291, 3.032, 13.309], [3.874, 10.135, 14.028], [7.775, 9.054, 13.685]]}, "structure_after_r2SCAN": {"cell_angstrom": [10.5, 10.5, 29.0], "elements": "Si Si O O O O O Si O O Si O O O Si O O O Si O O Si Si O O O O Si O O O O Si O Si O Si O Si O O O O O Si O Si Si Si O O Si Si O O O O O O Si O O O O O Si O Si Si O Si O O O O Hf O Hf Hf Hf O O O O O O Hf Hf Hf O O O Hf Hf Hf O O O O O Hf O O O O Hf Hf O O Hf O Hf O O O Hf Hf O O O Hf Hf O O Hf O Hf Hf O Hf O Hf O O O O O O O O O O O O O In In In O Ca O In O O O O O In In O Ca O O", "tags": "0001110101000000110010010001101100011110110111111000000001011011000101102221221221121121121221121121222211112222121212121211112221221111111122221111111111111111111", "positions_angstrom": [[7.484, 8.54, 6.211], [7.099, 0.85, 6.199], [1.597, 6.34, 5.868], [4.679, 7.56, 14.146], [5.11, 4.569, 12.289], [8.422, 10.009, 11.313], [4.735, 9.194, 8.877], [1.6, 7.87, 11.109], [6.748, 2.186, 5.333], [0.355, 0.549, 10.954], [2.865, 2.581, 6.336], [6.34, 3.605, 7.443], [8.898, 7.745, 6.257], [1.711, 3.65, 5.899], [1.023, 4.974, 6.51], [5.766, 0.5, 7.099], [5.956, -0.102, 15.477], [8.193, 4.73, 12.122], [5.43, 6.338, 5.974], [4.28, 2.982, 5.696], [6.055, 2.483, 11.152], [6.027, 9.98, 8.349], [9.657, 0.68, 8.029], [10.022, 2.944, 11.443], [5.428, 6.012, 7.589], [2.886, 7.628, 7.825], [1.308, 4.886, 8.112], [8.963, 4.532, 15.782], [1.634, 6.462, 10.285], [9.919, 5.189, 6.318], [6.497, 0.369, 9.616], [0.282, 5.36, 12.43], [6.574, 5.019, 8.226], [10.076, 2.051, 8.824], [5.82, 3.424, 5.902], [1.79, 2.576, 10.232], [8.415, 10.112, 12.915], [7.874, 5.744, 15.72], [0.632, 5.372, 13.994], [6.456, 7.503, 5.545], [4.035, 1.229, 10.118], [9.93, 5.063, 10.011], [7.07, 8.876, 7.759], [1.991, 8.027, 12.65], [5.408, 3.989, 10.81], [6.401, 4.808, 9.819], [9.633, 4.56, 11.534], [5.519, 0.95, 10.781], [9.845, 9.79, 10.557], [3.097, 2.569, 7.935], [2.08, 8.963, 5.739], [1.762, 10.338, 6.57], [2.645, 7.499, 6.221], [8.332, 1.097, 7.219], [2.472, 10.2, 8.013], [7.482, 9.965, 5.399], [10.321, 6.966, 8.269], [2.583, 8.836, 10.243], [4.007, 6.961, 5.531], [0.584, 5.859, 9.21], [5.455, -0.007, 12.057], [2.395, 1.121, 5.815], [9.488, 9.916, 9.002], [4.021, 3.828, 10.007], [0.201, 0.15, 6.899], [9.241, 6.435, 7.148], [7.943, 5.784, 7.839], [0.271, 2.077, 10.321], [3.154, 8.936, 8.747], [0.066, 8.421, 10.942], [3.231, 2.512, 9.519], [5.884, 4.93, 5.247], [4.213, 4.557, 20.915], [4.216, 8.058, 20.908], [6.741, 1.064, 21.109], [-1.091, 8.19, 18.845], [6.738, 8.062, 21.106], [2.957, 1.057, 22.492], [3.947, 1.037, 18.744], [8.206, 4.56, 22.504], [1.487, 8.054, 21.099], [2.712, 1.081, 16.916], [-0.468, 4.26, 14.578], [-1.034, 1.07, 20.911], [-0.457, 4.729, 17.052], [5.261, 2.757, 14.597], [2.958, 4.555, 22.498], [6.592, 2.948, 17.733], [5.468, 9.287, 13.742], [4.247, 2.809, 22.872], [7.504, 4.869, 18.228], [-1.038, 4.558, 20.921], [8.207, 8.06, 22.493], [3.871, 4.525, 18.771], [-1.227, 4.384, 18.935], [1.807, 2.803, 22.927], [8.15, 9.786, 19.08], [8.123, 2.711, 19.115], [-1.002, 9.812, 22.855], [2.913, 9.712, 18.702], [0.375, 9.808, 21.388], [-1.035, 8.056, 20.91], [1.491, 1.06, 21.102], [1.808, 9.805, 22.913], [-0.086, 6.257, 19.213], [-1.284, 1.01, 18.786], [4.167, 1.253, 15.343], [8.484, 9.491, 16.21], [7.057, 6.315, 22.926], [8.21, 1.061, 22.496], [4.218, 1.068, 20.913], [0.371, 2.808, 21.401], [0.48, 6.716, 14.982], [4.246, 9.808, 22.86], [-0.078, 1.138, 17.135], [5.623, 6.31, 21.397], [1.347, 6.261, 17.546], [6.738, 4.561, 21.118], [2.279, 4.509, 17.244], [1.808, 6.31, 22.924], [3.992, 7.967, 18.642], [5.625, 9.812, 21.396], [0.115, 2.838, 19.224], [7.512, 1.047, 17.48], [6.796, 9.476, 17.545], [5.38, 8.004, 17.117], [2.956, 8.055, 22.487], [0.37, 6.305, 21.4], [7.06, 9.811, 22.924], [6.445, 6.202, 17.186], [-1.003, 6.312, 22.872], [5.623, 2.811, 21.403], [0.15, 9.853, 19.215], [7.965, 1.132, 13.401], [5.406, 9.814, 19.126], [2.703, 6.304, 19.054], [5.297, 6.299, 19.147], [7.726, 7.598, 17.973], [5.189, 4.539, 17.173], [1.392, 9.365, 15.23], [7.059, 2.81, 22.931], [4.246, 6.309, 22.864], [-1.001, 2.807, 22.874], [1.487, 4.556, 21.115], [2.256, 5.236, 14.195], [3.703, 3.855, 13.669], [7.982, 0.923, 15.426], [-0.56, 8.558, 15.122], [0.103, 7.968, 17.24], [1.656, 0.127, 13.308], [5.084, 1.64, 17.224], [2.696, 7.7, 14.641], [2.737, 7.546, 16.876], [9.905, 9.896, 13.522], [8.064, 3.15, 15.919], [2.877, 2.732, 19.021], [5.383, 2.915, 19.336], [1.369, 2.657, 17.444], [1.394, 9.879, 17.243], [2.666, 2.148, 14.166], [7.062, 3.282, 13.233], [3.703, 10.178, 14.212], [7.472, 8.968, 13.579]]}, "run_times": ["melt and quench of 2 cells with the learned potential PET-MAD, 64 runs (163 atoms): 2,152 to 5,158 s each on 4 vCPUs (AMD EPYC, Intel Xeon).", "r²SCAN relaxation, 127 runs (163 atoms): 127 to 1,056 s each on 16 vCPUs (AMD EPYC, Intel Xeon).", "HSE06 single point, 4 runs (163 atoms): 449 to 488 s each on 16 vCPUs (AMD EPYC)."]}